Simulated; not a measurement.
{"formula": "HfTaFe2", "space_group": "Fm-3m", "property": "plasma frequency and Fermi velocity", "method": {"name": "r²SCAN", "program": "The DFT code and BoltzTraP2 26.3.1", "known_error": "In our tests on 28 metals, its plasma frequencies missed the measured ones by 13% in the median and were mostly too high, most of all in the magnets Fe and FeSn, at 1.7 and 2.6 times the measured."}, "notes": ["BoltzTraP2 interpolated the bands from 396 irreducible k-points. The sums over the Fermi surface are at 300 K, without spin–orbit coupling, averaged over magnetic domains. The plasma frequency is Drude's, unscreened. All electrons are taken to have one mean free path λ, which isn't calculated. Correlations that make electrons heavier are left out.", "These are the figures of the magnetic order that is given, and can change much with that order.", "The remaining notes are on the crystal's structure and ground state.", "r²SCAN puts the magnetic metals Cr, Fe and Co too low in energy beside many of their compounds, so one that has been made can seem unstable, most of all where that element is among its competing phases.", "r²SCAN can give a metal moments that are too large, or that the real one lacks, and can choose the wrong order."], "caution": "The crystal's structure or ground state is in some doubt; see the notes after the results.", "values": {"plasma_frequency_eV": 3.91, "rms_fermi_velocity_1e5_m_per_s": 3.85, "resistivity_times_mean_free_path_1e-16_ohm_m2": 13.1}, "structure": {"cell": {"a": 6.197}, "sites": [["Hf", "4a", 0, 0, 0], ["Ta", "4b", 0.5, 0.5, 0.5], ["Fe", "8c", 0.25, 0.25, 0.25]], "relaxed_in": "r²SCAN", "starting_structure": "a calculated one from the Alexandria database"}, "ground_state": {"method": "r²SCAN", "program": "dft", "energy_above_hull_meV_per_atom": 114, "magnetic_order": "antiferromagnetic"}, "notes_on_the_results": {"notes": ["On their own k-mesh, these sums have 0.59 states per eV and atom at the Fermi level.", "The remaining notes are on the crystal's structure and ground state.", "In its magnetic order, a distortion strains the crystal by up to 1.5%, which is averaged out in the structure that is given."]}, "run_times": {"this_property": ["r²SCAN single point with band energies, 5 runs (8 atoms, 2,048 k-points, spin-polarised): from 30 s (bands at 75 k-points) to 45 s (bands at 168 k-points) on 16 vCPUs (AMD EPYC), summing to 3.3 min.", "BoltzTraP2, band interpolation and Boltzmann transport, 3 runs (8 atoms, 12 bands): from 7 s (75 irreducible k-points) to 9 s (168 irreducible k-points) on 4 vCPUs (Intel Xeon), summing to 23 s.", "Together these used 55 vCPU-minutes."]}}